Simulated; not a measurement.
{"material": "A monolayer of Sn₂SeTe (Sn and Se above, Sn and Te below), of SnS's type", "series": ["Monolayers of SnS's type, with X and Se above, X and Te below: the element X changes", "Monolayers of SnS's type, with Sn and X above, Sn and Te below: the element X changes", "Monolayers of SnS's type, with Sn and Se above, Sn and X below: the element X changes", "Monolayers of SnS's type, with X and Se above, Sn and Te below: the element X changes", "Monolayers of SnS's type, with Sn and Se above, X and Te below: the element X changes"], "method": "Plane-wave PAW DFT in VASP, with static nuclei and a dipole correction, for a free-standing layer. It's relaxed in r²SCAN+rVV10 at 500 eV and 10×10 k-points, and everything is relaxed again in each of r²SCAN, PBEsol and LDA. In PBEsol and LDA, in which some of its forms have small gaps, the energies of its path and forms are instead from single points on those structures, with 20×20 k-points. The polar form's lattice is relaxed. HSE06 gives single points on the r²SCAN+rVV10 structures, at 350 eV and 8×8 k-points. Levels are generalised Kohn–Sham ones, on the mesh and the lines of symmetry, or for HSE06 on its mesh and at the main method's edges and valleys. Spin–orbit coupling is left out unless it's named, and starts with spin were tried in r²SCAN+rVV10. The layer's type of structure is assumed, and it may never have been made in that form. The polar form is tested by shaking it and relaxing it again without symmetry, in one cell. A reversal is the same in every cell, on the polar form's lattice. Its path is a climbing-image elastic band without symmetry, by way of the lowest of several forms that lie midway between the polarities. Any other of those that lies under that band's top gets a band too, and the lowest top, to within 1%, is the barrier. It's tested for a lower way beside it, by its curvatures or, if it's a midway form, by a shake. HSE06's barrier is only the highest of its energies at the summits and wells of r²SCAN+rVV10's path, and not its own saddle's. Real layers switch by nuclei and moving walls, so the barrier gives no coercive field or Curie temperature. The FFT grids are set by hand, so that compared runs share them, and VASP warns wherever one is under its accurate size.", "definitions": "The layer has two puckered planes, in a rectangular cell of 4 atoms. Its polar shift is the metals' along x (armchair), against the chalcogens that they face across the layer. The polarisation is the dipole per area, from Berry phases on the straight way from no shift, and the effective charge is a metal's share of that dipole over the shift. The potential's step is the electrostatic potential in the vacuum above less that below, and so is positive where the dipole points up. An electron's vacuum level is that much higher below than above. The barrier is the top of the path over the polar form, with that form's lattice held. A free lattice could instead turn its polar axis by way of the form with the shift along the diagonal, which lies far lower.", "known_errors": ["Against measurements, r²SCAN+rVV10's mean absolute error, as a share of their mean, is 0.4% for lattice constants (16 values; 8% in changes between like cases, with 15 of 16 the right way; mark met); 21% for polar displacements in the types of NbOI₂ and CuInP₂S₆ (8 values, mostly too low; 33% in changes between like cases, with 5 of 5 the right way; mark missed); 5% for the metals' pairing in NbOI₂'s type (3 values, mostly too high; 16% in changes between like cases, with 3 of 3 the right way; mark met); and it's right on whether one cell is polar, antipolar or centred for 17 of 17 compounds (mark met). The marks are our own, and were set beforehand. Nearly all those measurements are of bulk crystals, and some at room temperature. They don't include the lattices of SnS, SnSe, GeS or GeSe, on which the methods differ far more.", "Polarisations and barriers weren't checked against measurements. In an early sample of these monolayers, r²SCAN+rVV10's barriers differ from the RPA's by 4.6% (4 cases, mostly above, and 8% at worst). A barrier depends steeply on the lattice. Repeats with other shakes and four times the search found no lower form, and moved the relaxed barriers by up to 0.2 meV a cell in SnS, GeSe and In₂Se₃, and 2.5 meV (0.9%) in CuInP₂S₆.", "In an early sample, Quantum ESPRESSO differs from VASP by 0.1% (2 cases, mostly below, and 0.8% at worst) in the polarisation, and 3.0% (2 cases, and 47% at worst) in the barrier. Each such percentage is the sum of the differences' sizes over the sum of the values'. A later case can differ by more than the sample's worst.", "Band edges and gaps weren't checked against measurements. These methods' gaps, HSE06's included, are usually under a free layer's quasiparticle gap."], "verdict": {"r²SCAN+rVV10": "The polar form is a local minimum.", "r²SCAN": "The polar form is a local minimum.", "PBEsol": "The polar form is a local minimum.", "LDA": "The polar form is a local minimum.", "methods_agree_on_whether_it_has_a_stable_polar_form": "yes"}, "form_relaxed_from_a_polar_start": {"r²SCAN+rVV10": {"lattice_A": [4.627, 4.335], "thickness_A": 2.87, "polar_shift_A": 0.346}, "r²SCAN": {"lattice_A": [4.725, 4.329], "thickness_A": 2.87, "polar_shift_A": 0.409}, "PBEsol": {"lattice_A": [4.429, 4.349], "thickness_A": 2.92, "polar_shift_A": 0.182}, "LDA": {"lattice_A": [4.382, 4.313], "thickness_A": 2.9, "polar_shift_A": 0.171}, "r²SCAN+rVV10_bonds_A": ["Sn: 1 Se at 2.69, 2 Te at 3.02, 2 Te at 3.33", "Sn: 2 Se at 2.84, 1 Te at 2.91, 2 Se at 3.54"], "polarisation_pC_per_m": {"r²SCAN+rVV10": 291.0, "r²SCAN": 323.0, "PBEsol": 172.0, "LDA": 171.0, "HSE06": 286.0}, "effective_charge_e": {"r²SCAN+rVV10": 5.3, "r²SCAN": 5.0, "PBEsol": 5.7, "LDA": 5.9, "HSE06": 5.2}, "potential's_step_V": {"r²SCAN+rVV10": 0.015, "r²SCAN": 0.014, "PBEsol": 0.011, "LDA": -0.004, "HSE06": 0.044}, "gap_eV": {"r²SCAN+rVV10": 1.024, "r²SCAN": 1.13, "PBEsol": 0.529, "PBEsol with spin–orbit coupling": 0.426, "LDA": 0.459, "HSE06": 1.208}, "valence_and_conduction_edges_against_the_vacuum_above_eV": {"r²SCAN+rVV10": [-4.315, -3.292], "r²SCAN": [-4.398, -3.268], "PBEsol": [-4.047, -3.518], "PBEsol with spin–orbit coupling": [-4.01, -3.584], "LDA": [-4.169, -3.71], "HSE06": [-4.377, -3.17]}, "their_places": {"r²SCAN+rVV10": ["0.80 of the way from Γ to X", "0.84 of the way from Γ to Y"], "PBEsol with spin–orbit coupling": ["0.80 of the way from Γ to X", "0.16 of the way from X to S"], "HSE06": ["0.82 of the way from Γ to X", "0.84 of the way from Γ to Y"]}}, "other_forms'_energies_on_that_lattice_meV_per_cell": {"with no polar shift": {"r²SCAN+rVV10": 101.63, "r²SCAN": 157.49, "PBEsol": 12.83, "LDA": 10.33, "HSE06": 97.79}, "with the shift turned along y": {"r²SCAN+rVV10": 71.33, "r²SCAN": 118.81, "PBEsol": 6.85, "LDA": 5.48}, "with the cell's two metals shifted opposite ways": {"r²SCAN+rVV10": "relaxes to the polar form", "r²SCAN": "relaxes to the polar form", "PBEsol": "relaxes to the polar form", "LDA": "relaxes to the polar form"}, "relaxed from a start with the two planes slid opposite ways, and the metals close together between the chalcogens": {"r²SCAN+rVV10": 100.07, "r²SCAN": 78.72, "PBEsol": 188.65, "LDA": 199.65}}, "other_forms'_energies_on_their_own_lattices_meV_per_cell": {"with no polar shift": {"r²SCAN+rVV10": 55.07, "r²SCAN": 74.44, "PBEsol": 8.31, "LDA": 6.81}, "with the shift along the diagonal": {"r²SCAN+rVV10": 20.23, "r²SCAN": 29.29, "PBEsol": 2.43, "LDA": 1.98}}, "reversal_with_the_lattice_held": {"barrier_meV_per_cell": {"r²SCAN+rVV10": 71.33, "r²SCAN": 118.81, "PBEsol": 6.84, "LDA": 5.47, "HSE06": 70.32}, "methods_agree_that_the_top_is_above_the_polar_form": "yes", "route": {"r²SCAN+rVV10": "By the form with the shift turned along y, which is its top to within 0.5 meV.", "r²SCAN": "By the form with the shift turned along y, which is its top to within 0.5 meV.", "PBEsol": "Relaxed along its whole length. At its top the shift is turned along y.", "LDA": "Relaxed along its whole length. At its top the shift is turned along y."}, "r²SCAN+rVV10_path": {"note": "The second half is the first one's image.", "distance_over_all_atoms_A": [0.0, 0.1, 0.2, 0.32, 0.42, 0.52], "energy_meV_per_cell": [0.0, 7.4, 29.9, 54.0, 67.7, 71.3], "polar_shift_A": [0.35, 0.31, 0.25, 0.17, 0.09, 0.0], "bonds_at_the_top_A": ["Sn: 1 Se at 2.68, 2 Te at 3.10, 2 Te at 3.25", "Sn: 1 Te at 2.89, 2 Se at 2.93, 2 Se at 3.44"], "largest_force_left_at_the_top_eV_per_A": 0.003}}, "other_forms_in_larger_cells": {"search": "The learned potential PET-MAD relaxed 96 shaken starts in cells of 1×1, 2×1, 1×2, 3×1 and 2×2, on the polar form's lattice. r²SCAN+rVV10 then roughly relaxed its lowest other forms, which can lead back to one that is listed above.", "r²SCAN+rVV10": [{"cell": "2×2", "energy_over_the_polar_form_meV_per_cell": 12.0, "space_group_within_0.1_A": "P1", "size_of_its_step_V": 0.01, "thickness_A": 2.91}, {"cell": "2×2", "energy_over_the_polar_form_meV_per_cell": 31.0, "space_group_within_0.1_A": "Cm", "size_of_its_step_V": 0.01, "thickness_A": 2.89}]}, "r²SCAN+rVV10_structure_relaxed_from_a_polar_start": {"cell_A": [[4.6266, 0.0, 0.0], [0.0, 4.3352, 0.0], [0.0, 0.0, 17.0]], "fractional_positions": {"Sn": "0.1073 0.0000 0.5840; 0.5551 0.5000 0.4187", "Se": "0.5039 0.5000 0.5764", "Te": "0.0090 0.0000 0.4150"}}, "run_times": ["r²SCAN+rVV10 relaxation in VASP, 10 runs (4 atoms): 352 to 1,032 s each on 16 vCPUs (AMD EPYC).", "r²SCAN+rVV10 single point and bands in VASP (4 atoms): 156 s on 32 vCPUs (AMD EPYC).", "r²SCAN+rVV10 relaxation in VASP (4 atoms): 343 s on 8 vCPUs (AMD EPYC).", "r²SCAN+rVV10 elastic band in VASP (4 atoms): 718 s on 32 vCPUs (AMD EPYC).", "r²SCAN+rVV10 Berry phases in VASP (4 atoms): 501 s on 32 vCPUs (AMD EPYC).", "r²SCAN relaxation in VASP, 9 runs (4 atoms): 357 to 1,004 s each on 16 vCPUs (AMD EPYC).", "r²SCAN single point and bands in VASP (4 atoms): 128 s on 32 vCPUs (AMD EPYC).", "r²SCAN relaxation in VASP (4 atoms): 316 s on 8 vCPUs (AMD EPYC).", "r²SCAN elastic band in VASP (4 atoms): 965 s on 32 vCPUs (AMD EPYC).", "r²SCAN Berry phases in VASP (4 atoms): 299 s on 32 vCPUs (AMD EPYC).", "PBEsol relaxation in VASP, 9 runs (4 atoms): 58 to 421 s each on 8 vCPUs (AMD EPYC).", "PBEsol single point and bands in VASP (4 atoms): 99 s on 16 vCPUs (AMD EPYC).", "PBEsol single point and bands with spin–orbit coupling in VASP (4 atoms): 270 s on 32 vCPUs (AMD EPYC).", "PBEsol relaxation in VASP, 2 runs (4 atoms): 318 to 350 s each on 16 vCPUs (AMD EPYC).", "PBEsol elastic band in VASP, 2 runs (4 atoms): 225 to 1,882 s each on 32 vCPUs (AMD EPYC).", "PBEsol Berry phases in VASP (4 atoms): 225 s on 16 vCPUs (AMD EPYC).", "PBEsol single points in VASP, 9 runs (4 atoms): 60 to 161 s each on 16 vCPUs (AMD EPYC, Intel Xeon).", "PBEsol single points in VASP, 9 runs (4 atoms): 62 to 104 s each on 32 vCPUs (AMD EPYC, Intel Xeon).", "LDA relaxation in VASP, 9 runs (4 atoms): 53 to 436 s each on 8 vCPUs (AMD EPYC, Intel Xeon).", "LDA single point and bands in VASP (4 atoms): 53 s on 16 vCPUs (AMD EPYC).", "LDA relaxation in VASP, 2 runs (4 atoms): 334 to 534 s each on 16 vCPUs (AMD EPYC).", "LDA elastic band in VASP (4 atoms): 1,549 s on 32 vCPUs (AMD EPYC).", "LDA Berry phases in VASP (4 atoms): 197 s on 16 vCPUs (Intel Xeon).", "LDA single points in VASP, 9 runs (4 atoms): 72 to 156 s each on 16 vCPUs (AMD EPYC, Intel Xeon).", "LDA single points in VASP, 9 runs (4 atoms): 68 to 150 s each on 32 vCPUs (AMD EPYC, Intel Xeon).", "HSE06 single point in VASP, 3 runs (4 atoms): 689 to 1,570 s each on 32 vCPUs (AMD EPYC).", "r²SCAN+rVV10 single points with spin in VASP, 2 runs (4 atoms): 473 to 690 s each on 16 vCPUs (AMD EPYC).", "HSE06 Berry phases in VASP (4 atoms): 1,206 s on 16 vCPUs (AMD EPYC).", "a search for other forms with the learned potential PET-MAD (16 atoms): 60 s on 16 vCPUs (AMD EPYC).", "r²SCAN+rVV10 relaxation in VASP, 2 runs (16 atoms): 429 to 621 s each on 32 vCPUs (AMD EPYC).", "r²SCAN+rVV10 single points in VASP (16 atoms): 335 s on 16 vCPUs (AMD EPYC)."]}